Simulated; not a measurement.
{"formula": "SrHfS3", "space_group": "Pnma", "property": "shifts of the vibrations at Γ with pressure", "method": {"name": "harmonic modes at Γ, from force constants by perturbation theory in r²SCAN, in cells with 2% less and more volume, with the shape and atoms relaxed", "program": "The DFT code, with our own scripts for the modes and their slopes", "known_error": "In our tests on 14 insulators without moments, half of 62 measured slopes, all under 10 cm⁻¹ per GPa, were met within 0.4, and nine in ten within 1.1."}, "notes": ["A Grüneisen parameter is −d ln ν/d ln V, and a slope is that times the frequency over the bulk modulus, both at zero pressure and 0 K.", "Under 50 cm⁻¹ neither a Grüneisen parameter nor a slope counts as a value, since a small error in the forces can change them much.", "In our tests, two codes' Grüneisen parameters differed by up to 0.15 for lines above 170 cm⁻¹, and mostly by up to 0.4 for those from 90 to 150, and none under 90 was compared. For a line near 90 cm⁻¹ that pressure softens fast, they were −5.9 and −4.4.", "Polar modes are taken at their transverse frequencies.", "The values leave out spin–orbit coupling.", "The remaining notes are on the crystal's structure and ground state.", "The gap in r²SCAN is typically 20 to 30% too narrow, by our tests.", "With spin–orbit coupling a gap in r²SCAN is usually too narrow, so it needn't be nearer the real one than the gap without."], "caution": "The crystal's structure or ground state is in some doubt; see the notes after the results.", "values": {"highest_mode_slope_cm-1_per_GPa": 5.7, "highest_mode_gruneisen_parameter": 1.05, "least_gruneisen_parameter_of_modes_from_50_cm-1": 0.7, "modes": [{"frequency_cm-1": 42, "symmetry": "Au", "allowed_in": "neither Raman nor infrared", "gruneisen_parameter": null, "slope_cm-1_per_GPa": null, "kinetic_energy_and_motion": "Hf 79%"}, {"frequency_cm-1": 49, "symmetry": "B2u", "allowed_in": "infrared", "gruneisen_parameter": null, "slope_cm-1_per_GPa": null, "kinetic_energy_and_motion": "Hf 90%"}, {"frequency_cm-1": 63, "symmetry": "Au", "allowed_in": "neither Raman nor infrared", "gruneisen_parameter": 1.9, "slope_cm-1_per_GPa": 1.5, "kinetic_energy_and_motion": "Hf 96%"}, {"frequency_cm-1": 70, "symmetry": "B1u", "allowed_in": "infrared", "gruneisen_parameter": 2.4, "slope_cm-1_per_GPa": 2.2, "kinetic_energy_and_motion": "Hf 56%, Sr 32%"}, {"frequency_cm-1": 76, "symmetry": "B3u", "allowed_in": "infrared", "gruneisen_parameter": 1.7, "slope_cm-1_per_GPa": 1.7, "kinetic_energy_and_motion": "Hf 52%, Sr 30%, S 17%"}, {"frequency_cm-1": 78, "symmetry": "B1u", "allowed_in": "infrared", "gruneisen_parameter": 0.8, "slope_cm-1_per_GPa": 0.8, "kinetic_energy_and_motion": "Sr 51%, Hf 28%, S 20%"}, {"frequency_cm-1": 78, "symmetry": "Au", "allowed_in": "neither Raman nor infrared", "gruneisen_parameter": 2.6, "slope_cm-1_per_GPa": 2.6, "kinetic_energy_and_motion": "Sr 71%, Hf 17%"}, {"frequency_cm-1": 80, "symmetry": "B2u", "allowed_in": "infrared", "gruneisen_parameter": 2.0, "slope_cm-1_per_GPa": 2.0, "kinetic_energy_and_motion": "Hf 55%, Sr 35%"}, {"frequency_cm-1": 80, "symmetry": "B3u", "allowed_in": "infrared", "gruneisen_parameter": 2.1, "slope_cm-1_per_GPa": 2.2, "kinetic_energy_and_motion": "Sr 65%, Hf 26%"}, {"frequency_cm-1": 85, "symmetry": "B2g", "allowed_in": "Raman", "gruneisen_parameter": 1.6, "slope_cm-1_per_GPa": 1.7, "kinetic_energy_and_motion": "Sr 87%"}, {"frequency_cm-1": 89, "symmetry": "Ag", "allowed_in": "Raman", "gruneisen_parameter": 1.3, "slope_cm-1_per_GPa": 1.5, "kinetic_energy_and_motion": "Sr 88%"}, {"frequency_cm-1": 94, "symmetry": "B3g", "allowed_in": "Raman", "gruneisen_parameter": 2.4, "slope_cm-1_per_GPa": 2.9, "kinetic_energy_and_motion": "Sr 97%"}, {"frequency_cm-1": 102, "symmetry": "Ag", "allowed_in": "Raman", "gruneisen_parameter": 2.2, "slope_cm-1_per_GPa": 2.9, "kinetic_energy_and_motion": "Sr 73%, S 27%"}, {"frequency_cm-1": 111, "symmetry": "B1g", "allowed_in": "Raman", "gruneisen_parameter": 1.8, "slope_cm-1_per_GPa": 2.5, "kinetic_energy_and_motion": "Sr 86%"}, {"frequency_cm-1": 114, "symmetry": "B2g", "allowed_in": "Raman", "gruneisen_parameter": 1.7, "slope_cm-1_per_GPa": 2.5, "kinetic_energy_and_motion": "Sr 83%, S 17%"}, {"frequency_cm-1": 124, "symmetry": "B3u", "allowed_in": "infrared", "gruneisen_parameter": 1.4, "slope_cm-1_per_GPa": 2.2, "kinetic_energy_and_motion": "Hf 57%, S 35%"}, {"frequency_cm-1": 125, "symmetry": "Au", "allowed_in": "neither Raman nor infrared", "gruneisen_parameter": 1.7, "slope_cm-1_per_GPa": 2.7, "kinetic_energy_and_motion": "S 65%, Hf 26%"}, {"frequency_cm-1": 126, "symmetry": "B2u", "allowed_in": "infrared", "gruneisen_parameter": 3.1, "slope_cm-1_per_GPa": 5.0, "kinetic_energy_and_motion": "S 76%, Sr 16%"}, {"frequency_cm-1": 127, "symmetry": "B1u", "allowed_in": "infrared", "gruneisen_parameter": 2.4, "slope_cm-1_per_GPa": 3.8, "kinetic_energy_and_motion": "S 39%, Sr 38%, Hf 23%"}, {"frequency_cm-1": 130, "symmetry": "Ag", "allowed_in": "Raman", "gruneisen_parameter": 1.7, "slope_cm-1_per_GPa": 2.8, "kinetic_energy_and_motion": "S 79%, Sr 21%"}, {"frequency_cm-1": 138, "symmetry": "B2g", "allowed_in": "Raman", "gruneisen_parameter": 1.4, "slope_cm-1_per_GPa": 2.6, "kinetic_energy_and_motion": "S 86%"}, {"frequency_cm-1": 139, "symmetry": "B1g", "allowed_in": "Raman", "gruneisen_parameter": 1.9, "slope_cm-1_per_GPa": 3.3, "kinetic_energy_and_motion": "S 96%"}, {"frequency_cm-1": 144, "symmetry": "B2u", "allowed_in": "infrared", "gruneisen_parameter": 1.2, "slope_cm-1_per_GPa": 2.2, "kinetic_energy_and_motion": "Hf 66%, S 19%, Sr 15%"}, {"frequency_cm-1": 147, "symmetry": "Au", "allowed_in": "neither Raman nor infrared", "gruneisen_parameter": 0.8, "slope_cm-1_per_GPa": 1.6, "kinetic_energy_and_motion": "Hf 50%, S 50%"}, {"frequency_cm-1": 150, "symmetry": "B1u", "allowed_in": "infrared", "gruneisen_parameter": 0.7, "slope_cm-1_per_GPa": 1.3, "kinetic_energy_and_motion": "S 87%"}, {"frequency_cm-1": 159, "symmetry": "B3u", "allowed_in": "infrared", "gruneisen_parameter": 1.0, "slope_cm-1_per_GPa": 2.0, "kinetic_energy_and_motion": "S 43%, Hf 38%, Sr 20%"}, {"frequency_cm-1": 163, "symmetry": "B3u", "allowed_in": "infrared", "gruneisen_parameter": 2.0, "slope_cm-1_per_GPa": 4.2, "kinetic_energy_and_motion": "S 57%, Sr 30%"}, {"frequency_cm-1": 163, "symmetry": "B1u", "allowed_in": "infrared", "gruneisen_parameter": 1.9, "slope_cm-1_per_GPa": 3.9, "kinetic_energy_and_motion": "Hf 39%, S 38%, Sr 24%"}, {"frequency_cm-1": 167, "symmetry": "Ag", "allowed_in": "Raman", "gruneisen_parameter": 1.2, "slope_cm-1_per_GPa": 2.6, "kinetic_energy_and_motion": "S 99%"}, {"frequency_cm-1": 168, "symmetry": "B3u", "allowed_in": "infrared", "gruneisen_parameter": 2.2, "slope_cm-1_per_GPa": 4.8, "kinetic_energy_and_motion": "S 55%, Hf 28%, Sr 18%"}, {"frequency_cm-1": 173, "symmetry": "B3g", "allowed_in": "Raman", "gruneisen_parameter": 1.12, "slope_cm-1_per_GPa": 2.5, "kinetic_energy_and_motion": "S 100%"}, {"frequency_cm-1": 181, "symmetry": "B1u", "allowed_in": "infrared", "gruneisen_parameter": 1.02, "slope_cm-1_per_GPa": 2.4, "kinetic_energy_and_motion": "Hf 73%, Sr 19%"}, {"frequency_cm-1": 185, "symmetry": "B2u", "allowed_in": "infrared", "gruneisen_parameter": 2.54, "slope_cm-1_per_GPa": 6.0, "kinetic_energy_and_motion": "S 69%, Hf 26%; stretches Hf–S"}, {"frequency_cm-1": 188, "symmetry": "B2g", "allowed_in": "Raman", "gruneisen_parameter": 1.32, "slope_cm-1_per_GPa": 3.2, "kinetic_energy_and_motion": "S 93%"}, {"frequency_cm-1": 191, "symmetry": "Au", "allowed_in": "neither Raman nor infrared", "gruneisen_parameter": 2.18, "slope_cm-1_per_GPa": 5.3, "kinetic_energy_and_motion": "S 64%, Hf 26%"}, {"frequency_cm-1": 197, "symmetry": "B1g", "allowed_in": "Raman", "gruneisen_parameter": 1.9, "slope_cm-1_per_GPa": 4.8, "kinetic_energy_and_motion": "S 91%"}, {"frequency_cm-1": 203, "symmetry": "B1u", "allowed_in": "infrared", "gruneisen_parameter": 1.82, "slope_cm-1_per_GPa": 4.7, "kinetic_energy_and_motion": "S 81%"}, {"frequency_cm-1": 212, "symmetry": "Ag", "allowed_in": "Raman", "gruneisen_parameter": 1.97, "slope_cm-1_per_GPa": 5.3, "kinetic_energy_and_motion": "S 86%"}, {"frequency_cm-1": 220, "symmetry": "B3u", "allowed_in": "infrared", "gruneisen_parameter": 1.54, "slope_cm-1_per_GPa": 4.3, "kinetic_energy_and_motion": "S 84%"}, {"frequency_cm-1": 223, "symmetry": "B1u", "allowed_in": "infrared", "gruneisen_parameter": 1.58, "slope_cm-1_per_GPa": 4.5, "kinetic_energy_and_motion": "S 91%"}, {"frequency_cm-1": 234, "symmetry": "B3g", "allowed_in": "Raman", "gruneisen_parameter": 1.44, "slope_cm-1_per_GPa": 4.3, "kinetic_energy_and_motion": "S 97%"}, {"frequency_cm-1": 237, "symmetry": "B3u", "allowed_in": "infrared", "gruneisen_parameter": 1.14, "slope_cm-1_per_GPa": 3.5, "kinetic_energy_and_motion": "S 75%, Hf 21%"}, {"frequency_cm-1": 237, "symmetry": "Ag", "allowed_in": "Raman", "gruneisen_parameter": 1.41, "slope_cm-1_per_GPa": 4.3, "kinetic_energy_and_motion": "S 97%"}, {"frequency_cm-1": 238, "symmetry": "B2g", "allowed_in": "Raman", "gruneisen_parameter": 1.23, "slope_cm-1_per_GPa": 3.7, "kinetic_energy_and_motion": "S 98%"}, {"frequency_cm-1": 246, "symmetry": "B2g", "allowed_in": "Raman", "gruneisen_parameter": 1.47, "slope_cm-1_per_GPa": 4.6, "kinetic_energy_and_motion": "S 94%"}, {"frequency_cm-1": 281, "symmetry": "B2u", "allowed_in": "infrared", "gruneisen_parameter": 1.89, "slope_cm-1_per_GPa": 6.8, "kinetic_energy_and_motion": "S 98%; stretches Hf–S"}, {"frequency_cm-1": 287, "symmetry": "Au", "allowed_in": "neither Raman nor infrared", "gruneisen_parameter": 1.94, "slope_cm-1_per_GPa": 7.1, "kinetic_energy_and_motion": "S 98%; stretches Hf–S"}, {"frequency_cm-1": 289, "symmetry": "B3u", "allowed_in": "infrared", "gruneisen_parameter": 1.7, "slope_cm-1_per_GPa": 6.3, "kinetic_energy_and_motion": "S 98%; stretches Hf–S"}, {"frequency_cm-1": 294, "symmetry": "Au", "allowed_in": "neither Raman nor infrared", "gruneisen_parameter": 1.98, "slope_cm-1_per_GPa": 7.4, "kinetic_energy_and_motion": "S 97%; stretches Hf–S"}, {"frequency_cm-1": 297, "symmetry": "B1u", "allowed_in": "infrared", "gruneisen_parameter": 1.61, "slope_cm-1_per_GPa": 6.1, "kinetic_energy_and_motion": "S 98%; stretches Hf–S"}, {"frequency_cm-1": 300, "symmetry": "B1g", "allowed_in": "Raman", "gruneisen_parameter": 1.91, "slope_cm-1_per_GPa": 7.3, "kinetic_energy_and_motion": "S 100%; stretches Hf–S"}, {"frequency_cm-1": 303, "symmetry": "B2u", "allowed_in": "infrared", "gruneisen_parameter": 1.82, "slope_cm-1_per_GPa": 7.0, "kinetic_energy_and_motion": "S 98%; stretches Hf–S"}, {"frequency_cm-1": 306, "symmetry": "B3g", "allowed_in": "Raman", "gruneisen_parameter": 1.84, "slope_cm-1_per_GPa": 7.2, "kinetic_energy_and_motion": "S 100%; stretches Hf–S"}, {"frequency_cm-1": 308, "symmetry": "Ag", "allowed_in": "Raman", "gruneisen_parameter": 1.81, "slope_cm-1_per_GPa": 7.1, "kinetic_energy_and_motion": "S 100%; stretches Hf–S"}, {"frequency_cm-1": 396, "symmetry": "B1g", "allowed_in": "Raman", "gruneisen_parameter": 1.17, "slope_cm-1_per_GPa": 5.9, "kinetic_energy_and_motion": "S 99%; stretches Hf–S"}, {"frequency_cm-1": 399, "symmetry": "B2g", "allowed_in": "Raman", "gruneisen_parameter": 1.05, "slope_cm-1_per_GPa": 5.4, "kinetic_energy_and_motion": "S 100%; stretches Hf–S"}, {"frequency_cm-1": 421, "symmetry": "B3g", "allowed_in": "Raman", "gruneisen_parameter": 1.05, "slope_cm-1_per_GPa": 5.7, "kinetic_energy_and_motion": "S 100%; stretches Hf–S"}], "bulk_modulus_GPa": 78, "percent_change_of_axes_for_1_percent_of_volume": {"a": 0.25, "b": 0.3, "c": 0.44}}, "structure": {"cell": {"a": 7.088, "b": 9.746, "c": 6.741}, "sites": [["Sr", "4c", 0.0768, 0.25, 0.4768], ["Hf", "4a", 0, 0, 0], ["S", "4c", 0.4823, 0.25, 0.5941], ["S", "8d", 0.1981, 0.548, 0.694]], "relaxed_in": "r²SCAN", "starting_structure": "a calculated one from the Materials Project"}, "ground_state": {"method": "r²SCAN", "program": "dft", "energy_above_hull_meV_per_atom": 7, "magnetic_order": "none"}, "notes_on_the_results": {"notes": ["A separate calculation of its harmonic spectrum, by frozen waves, found no imaginary mode at its own wavevectors.", "The remaining notes are on the crystal's structure and ground state.", "The crystal lies 7 meV per atom above another structure of this formula, one from OQMD in space group Pnma too but with its atoms arranged differently."]}, "run_times": {"this_property": ["r²SCAN relaxation in a fixed cell, 8 runs (20 atoms, 90 k-points): from 16 s (1 step) to 33 s (4 steps) on 16 vCPUs (AMD EPYC), summing to 3.1 min.", "r²SCAN DFPT Γ-point phonons with their ground state, 3 runs (20 atoms, 36 k-points): 36 to 70 s each on 16 vCPUs, summing to 2.8 min.", "Together these used 95 vCPU-minutes."]}}